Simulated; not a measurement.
{"formula": "BeGeAs2", "space_group": "I-42d", "property": "point defect", "of": {"defect": "O on As's site"}, "method": {"name": "r²SCAN supercell at one k-point, searched from several starting structures in PBEsol, corrected for its size, and set against HSE06's band edges", "program": "VASP 6.6.1, with our DFT code for the band edges and the permittivity, and pydefect 0.10.1 for the correction", "known_error": "Twenty donors' levels were 0.15 eV from measured ones on average, but the seven deeper than 0.1 eV were 0.4 off and the worst 1.4; formation energies were 0.5 eV off for Schottky and Frenkel pairs, nearly all in halides, and a like calculation of neutral oxygen vacancies was 0.8 eV off."}, "notes": ["Charges from +1 to −3 were calculated, in a supercell of 48 atoms whose images lie 10.1 Å apart. There, at one mean-value k-point, away from Γ, VASP relaxed 17 defect structures with PBEsol, and then, with r²SCAN, the best at each charge that the defect held. A relaxation stops, often at its first step in the second functional, once it is predicted to gain under 4 meV more in the first or 8 meV in the second, and that gain is counted. One that runs out of steps may have up to 50 meV left. The size correction (after Kumagai and Oba) uses a static permittivity of 12.1 to 12.3 by axis.", "O₂ is taken as no richer than at 1000 K and 1 bar, and all else is at 0 K."], "caution": "Some of these results are doubtful; see the notes after them.", "structure": {"cell": {"a": 5.4, "c": 10.849}, "sites": [["Be", "4a", 0, 0, 0], ["Ge", "4b", 0, 0, 0.5], ["As", "8d", 0.2217, 0.25, 0.125]], "relaxed_in": "r²SCAN", "starting_structure": "a calculated one from the Materials Project"}, "values": {"host_band_gap_eV": 1.3, "stable_charges": [0, -1, -2], "transition_levels": [{"charges": "0/-1", "above_valence_band_eV": 0.57, "below_conduction_band_eV": 0.72}, {"charges": "-1/-2", "above_valence_band_eV": 0.92, "below_conduction_band_eV": 0.37}], "formation_energy_with_fermi_level_at_valence_band_top_eV": {"+1": 4.07, "0": 3.92, "-1": 4.49, "-2": 5.42, "-3": 6.73}, "formation_energy_with_fermi_level_in_mid_gap_eV": 3.84, "growth_for_these_energies": {"favours_the_defect": "most", "chemical_potentials_from_elements_at_0_K_eV": {"O": -5.17, "As": -0.07}, "in_equilibrium_with": ["solid GeAs from the Materials Project", "solid BeO from the Materials Project"]}, "unpaired_electrons": {"0": 1, "-1": 0, "-2": 1}, "capture_of_a_carrier": {"charge_before": 0, "captures": "electron", "zero_phonon_line_eV": 0.72, "relaxation_energy_eV": 0.39, "mean_phonon_energy_meV": 27, "huang_rhys_factor": 14.7, "classical_barrier_to_nonradiative_capture_eV": 0.07, "emission_peak_if_radiative_eV": null, "emission_width_at_300_K_eV": null}}, "ground_state": {"method": "r²SCAN", "program": "our DFT code", "energy_above_hull_meV_per_atom": 0, "magnetic_order": "none"}, "notes_on_the_results": {"notes": ["Aligned by the mean electrostatic potential, HSE06's valence-band top lies 0.19 eV below r²SCAN's, and its conduction-band bottom 0.18 eV above r²SCAN's, whose gap is 0.92 eV with the supercell's settings. Unless it is said below, a deep level stays put while those edges move, so its depth changes by that edge's shift.", "No positive state was found to be stable in the gap (though the crossing (+1/0) lies only 0.15 eV inside the valence band).", "At a charge of 0, with one unpaired electron and 49% of the atoms' spin on one Ge, it has 2 Be at 1.66 Å and 1 Ge at 1.98 Å, where As had 2 Be at 2.26 Å and 2 Ge at 2.43 Å (of which 1 Ge is now 3.04 Å away), and lies 0.6 Å off the site. At a charge of −1, it has 2 Be at 1.65 Å and 1 Ge at 1.96 Å, where As had 2 Be at 2.26 Å and 2 Ge at 2.43 Å (of which 1 Ge is now 2.95 Å away), and lies 0.7 Å off the site. At a charge of −2, with one unpaired electron and 41% of the atoms' spin on two Ge, it has 2 Be at 1.50 Å, where As had 2 Be at 2.26 Å and 2 Ge at 2.43 Å (of which 2 Ge are now 2.72 to 2.81 Å away), and lies 0.9 Å off the site.", "At a charge of +1 it or the atoms near it can rearrange, but the best such structure that was found misses being stable by 0.15 eV where it comes nearest: it has 2 Be at 1.68 Å and 2 Ge at 2.38 to 2.44 Å, where As had 2 Be at 2.26 Å and 2 Ge at 2.43 Å.", "At a charge of 0 the defect can capture an electron from the conduction-band bottom, which frees 0.72 eV. The atoms then move, by 2.9 amu^½ Å in mass-weighted distance, and give 0.39 eV to phonons, so the emission peaks at 0.33 eV. Of that relaxation, 0.02 eV is the correction for the cell's size, mostly for the ions' polarisation beyond it. The motion and its forces are only those within the cell. By the forces that set off that motion, the phonons' mean energy is 27 meV, and so the Huang–Rhys factor is 15. That makes the band 0.24 eV wide at half its height in the cold, and 0.35 eV at 300 K. The two states' parabolas cross 0.07 eV up, which is the classical barrier to capture without light. Any error in HSE06's gap passes into these energies. Stiff modes rule the phonons' mean energy, so the Huang–Rhys factor is a lower bound. By these energies so much of what the capture frees goes to phonons that it would hardly give light, so its peak and width are only for information. In our tests in GaN, this method's emission peaks were 0.15 to 0.9 eV too low.", "The size correction reaches 1.8 eV, so the energy at a charge of −3 is less sure. Only the nearest neighbours are listed, so longer bonds may be left out.", "The remaining notes are on the crystal's structure and ground state.", "At its size, the gap in r²SCAN is typically 20 to 40% too narrow, by our tests, and can be under half the real one."]}, "run_times": {"this_property": ["Our DFT code, r²SCAN single point (8 atoms, 75 k-points): 8 s on 4 vCPUs (AMD EPYC).", "Our DFT code, HSE06 single point with band energies (8 atoms, 5×5×5 k-mesh, bands at 4 k-points): 63 s on 16 vCPUs (AMD EPYC).", "Our DFT code, r²SCAN single point with band energies (8 atoms, 147 k-points, bands at 4 k-points): 8 s on 4 vCPUs (AMD EPYC).", "Our DFT code, r²SCAN DFPT Γ-point phonons, permittivity and Born charges with their ground state (8 atoms, 147 k-points, 8×8×8 k-mesh for the density and further k-points of its own for the field's response): 3.5 min on 4 vCPUs (Intel Xeon 6975P-C).", "pydefect, finite-size charge corrections, 20 runs: 2 to 3 s each on 4 vCPUs (Intel Xeon), summing to 42 s.", "Its runs, timed or not, include those on the perfect crystal, and any on an element, but not those behind its hull of competing phases."]}}